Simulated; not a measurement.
{"formula": "Ti4Mn3Ir", "space_group": "Pmmm", "property": "relaxed structure and formation energy", "method": {"name": "r²SCAN", "program": "dft", "known_error": "On magnetic metals in our tests, it missed measured formation enthalpies by 0.08 eV per atom and volumes by 2% on average. Its competing phases and elements may have used any of our builds. Put on one zero, their energies agreed within 0.13 meV per atom in nine of ten, but about one magnetic run in fifty ended in another state."}, "notes": ["A learned potential took the relaxation's first steps, and DFT finished it. No distortion of lower symmetry was looked for, except any that an order of spins or orbitals brings, so the crystal may be unstable against one.", "The values with spin–orbit coupling rest on a further run, with no atom moved and the spins started along c. All the others leave it out.", "The hull is built from a list of measured and predicted phases of these elements, in the same method. Most of those were relaxed by a learned potential and then loosely by DFT, which in a few left the potential's cell as it was.", "In our tests the cohesive energies of 22 transition metals missed by 0.4 eV per atom on average, and a compound carries its elements' errors in proportion.", "The states at the Fermi level are averaged over about 0.1 eV.", "A label such as Ti1 counts that element's sites, in the structure's order.", "The formation energy is relative to ω-Ti (lower in r²SCAN than its usual form), antiferromagnetic δ-Mn (lower in r²SCAN than its usual form) and fcc Ir.", "Our list of phases has no other structure of this formula, so none was compared.", "r²SCAN can give a metal moments that are too large, or that the real one lacks, and can choose the wrong order."], "values": {"formation_energy_eV_per_atom": -0.393, "energy_above_hull_meV_per_atom": 14, "cohesive_energy_eV_per_atom": 4.84, "band_gap_eV": 0.0, "states_at_fermi_level_per_eV_per_atom": 0.58, "unenhanced_sommerfeld_coefficient_mJ_per_K2_per_mol_of_atoms": 1.37, "density_g_per_cm3": 8.29, "volume_Å3_per_atom": 13.74, "magnetic_order": "ferrimagnetic", "kind_of_order_is_decided_in_this_method": true, "net_moment_μB_per_formula_unit": 1.53, "formation_energy_with_spin_orbit_eV_per_atom": -0.393, "band_gap_with_spin_orbit_eV": 0.0, "states_at_fermi_level_with_spin_orbit_per_eV_per_atom": 0.59, "dimensions_of_bonding": 3, "is_polar": false, "nearest_neighbours_Å": {"Ti–Mn": 2.53, "Ti–Ir": 2.63}, "neighbours": {"Ti1": "8 Mn (4 at 2.59 and 4 at 2.63 Å) and 6 Ti (4 at 2.96 and 2 at 3.01 Å)", "Ti2": "4 Mn at 2.61 Å, 4 Ir at 2.63 Å and 6 Ti (2 at 3.01 and 4 at 3.08 Å)", "Ti3": "6 Mn (2 at 2.53 and 4 at 2.63 Å), 2 Ir at 2.67 Å and 6 Ti (2 at 2.96, 2 at 3.01 and 2 at 3.08 Å)", "Mn1": "8 Ti (4 at 2.53 and 4 at 2.63 Å) and 6 Mn at 3.01 Å", "Mn2": "8 Ti (2 at 2.59, 2 at 2.61 and 4 at 2.63 Å), 4 Mn at 3.01 Å and 2 Ir at 3.03 Å", "Ir": "8 Ti (4 at 2.63 and 4 at 2.67 Å), 2 Ir at 3.01 Å and 4 Mn at 3.03 Å"}, "lowest_mixture_of_other_formulas": [{"formula": "Ti6Mn5Ir", "space_group": "Immm", "share_of_atoms": 0.75, "formation_energy_eV_per_atom": -0.314, "structure_is_from": "Alexandria"}, {"formula": "Ti2MnIr", "space_group": "Fm-3m", "share_of_atoms": 0.25, "formation_energy_eV_per_atom": -0.682, "structure_is_from": "the Materials Project"}], "energy_above_that_mixture_meV_per_atom": 14}, "structure": {"cell": {"a": 3.014, "b": 4.304, "c": 8.472}, "sites": [["Ti", "1a", 0, 0, 0], ["Ti", "1c", 0, 0, 0.5], ["Ti", "2r", 0, 0.5, 0.2402], ["Mn", "1f", 0.5, 0.5, 0], ["Mn", "2s", 0.5, 0, 0.2484], ["Ir", "1h", 0.5, 0.5, 0.5]], "relaxed_in": "r²SCAN", "before_relaxation": {"source": "a calculated one from the Alexandria database", "space_group": "Pmmm", "cell": {"a": 3.007, "b": 4.314, "c": 8.451}, "sites": [["Ti", "1a", 0, 0, 0], ["Ti", "1c", 0, 0, 0.5], ["Ti", "2r", 0, 0.5, 0.2382], ["Mn", "1f", 0.5, 0.5, 0], ["Mn", "2s", 0.5, 0, 0.2488], ["Ir", "1h", 0.5, 0.5, 0.5]]}}, "run_times": {"relaxation_and_ground_state": ["The learned potential PET-OMat, first guess at the structure, which DFT may not use (8 atoms): 8 s on 4 vCPUs (AMD EPYC).", "r²SCAN single point, 3 runs (8 atoms, spin-polarised): from 26 s (80 k-points) to 61 s (400 k-points, light settings) on 4 vCPUs (AMD EPYC), summing to 2.4 min.", "r²SCAN single point, 13 runs (16 atoms, spin-polarised, light settings): from 50 s (224 k-points) to 6.2 min (240 k-points) on 16 vCPUs, summing to 23 min.", "r²SCAN relaxation, 5 runs (spin-polarised): from 15 s (8 atoms, 324 k-points, 6 steps) to 44 s (16 atoms, 196 k-points, 6 steps) on 16 vCPUs (AMD EPYC), summing to 2.4 min.", "r²SCAN single point, 29 runs (8 atoms, light settings): from 11 s (420 k-points) to 43 s (420 k-points, spin-polarised) on 4 vCPUs (AMD EPYC), summing to 14 min.", "r²SCAN single point, 17 runs (spin-polarised): from 9 s (8 atoms, 768 k-points) to 70 s (16 atoms, 240 k-points, light settings) on 16 vCPUs (AMD EPYC), summing to 7.8 min.", "r²SCAN relaxation (16 atoms, 162 k-points, spin-polarised, 6 steps): 1.8 min on 16 vCPUs (AMD EPYC).", "r²SCAN single point with band energies (8 atoms, 768 k-points, bands at 342 k-points, spin-polarised): 25 s on 16 vCPUs (AMD EPYC).", "r²SCAN single point with density of states (8 atoms, 216 k-points, 1,728-point k-mesh for the density of states, spin-polarised): 13 s on 16 vCPUs (AMD EPYC).", "r²SCAN+SOC single point with density of states (8 atoms, 216 k-points, 1,728-point k-mesh for the density of states): 35 s on 16 vCPUs (AMD EPYC).", "Together these used 11 vCPU-hours."]}}